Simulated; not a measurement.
{"formula": "Ir5In2B4", "space_group": "Cm", "property": "plasma frequency and Fermi velocity", "method": {"name": "r²SCAN", "program": "The DFT code and BoltzTraP2 26.3.1", "known_error": "In our tests on 28 metals, its plasma frequencies missed the measured ones by 13% in the median and were mostly too high, most of all in the magnets Fe and FeSn, at 1.7 and 2.6 times the measured."}, "notes": ["BoltzTraP2 interpolated the bands from 433 irreducible k-points. The sums over the Fermi surface are at 300 K, without spin–orbit coupling. The plasma frequency is Drude's, unscreened. All electrons are taken to have one mean free path λ, which isn't calculated. Correlations that make electrons heavier are left out."], "structure": {"cell": {"a": 5.492, "b": 9.516, "c": 6.191, "beta": 114.51}, "sites": [["Ir", "2a", 0, 0, 0], ["Ir", "4b", 0.0905, 0.2603, 0.4911], ["Ir", "4b", 0.3437, 0.2185, 0.985], ["In", "2a", 0.4452, 0, 0.7207], ["In", "2a", 0.7027, 0, 0.2639], ["B", "4b", 0.2025, 0.1548, 0.2544], ["B", "4b", 0.4483, 0.3476, 0.7312]], "relaxed_in": "r²SCAN", "starting_structure": "a calculated one from the Alexandria database"}, "values": {"plasma_frequency_eV": 2.65, "rms_fermi_velocity_1e5_m_per_s": 3.67, "resistivity_times_mean_free_path_1e-16_ohm_m2": 27.7, "lowest_plasma_frequency_eV": 2.11, "highest_plasma_frequency_eV": 3.16, "resistivity_times_mean_free_path_along_best_axis_1e-16_ohm_m2": 20.6, "resistivity_times_mean_free_path_along_worst_axis_1e-16_ohm_m2": 40.8}, "ground_state": {"method": "r²SCAN", "program": "dft", "energy_above_hull_meV_per_atom": 70, "magnetic_order": "none"}, "notes_on_the_results": {"notes": ["The plasma frequency is 3.16 eV at 18° from the normal to the ab plane, 2.57 at 18° from a and 2.11 along b, with a root mean square of 2.65. On their own k-mesh, these sums have 0.27 states per eV and atom at the Fermi level.", "The resistivity times λ is 20.6 × 10⁻¹⁶ Ω m² at 17° from the normal to the ab plane, 28.4 at 17° from a and 40.8 along b, with a harmonic mean of 27.7."]}, "run_times": {"this_property": ["r²SCAN single point with band energies, 3 runs (11 atoms, 294 k-points): from 13 s (bands at 159 k-points) to 20 s (bands at 320 k-points) on 16 vCPUs (AMD EPYC), summing to 50 s.", "BoltzTraP2, band interpolation and Boltzmann transport, 2 runs (11 atoms): 3 s (3 bands, 159 irreducible k-points) and 3 s (4 bands, 433 irreducible k-points) on 4 vCPUs (AMD EPYC).", "Together these used 14 vCPU-minutes."]}}